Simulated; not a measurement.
{"formula": "Rb2SnCl4F2", "space_group": "C2/m", "property": "Bader charges", "method": {"name": "r²SCAN+rVV10, with Bader's analysis of the density", "program": "our DFT code", "known_error": "In our tests on over 100 crystals, our DFT code's and VASP's mean charges of an element differed by 0.01 e in the median, and by about 0.3 e at most, in perchlorates, where our DFT code's match a calculation with all the electrons."}, "notes": ["A Bader charge is not an oxidation state: in a salt it's usually smaller, and in an alloy it also counts how the atoms share the space.", "Our own script averages the atoms' charges, and gives any maximum of the density on a bond between two like atoms of a non-metal or metalloid to those atoms.", "The values leave out spin–orbit coupling.", "The remaining notes are on the crystal's structure and ground state.", "The gap of a halide in r²SCAN+rVV10 is typically 25 to 35% too narrow, by our tests."], "structure": {"cell": {"a": 11.274, "b": 7.011, "c": 5.647, "beta": 101.52}, "sites": [["Rb", "4i", 0.3305, 0, 0.6745], ["Sn", "2a", 0, 0, 0], ["Cl", "8j", 0.0967, 0.2485, 0.8032], ["F", "4i", 0.1419, 0, 0.2708]], "relaxed_in": "r²SCAN+rVV10", "starting_structure": "a calculated one from the Alexandria database"}, "values": {"mean_charges_e": {"Rb": 0.89, "Sn": 2.41, "Cl": -0.66, "F": -0.77}, "mean_basin_volumes_Å3": {"Rb": 26.6, "Sn": 11.2, "Cl": 30.1, "F": 17.1}}, "ground_state": {"method": "r²SCAN+rVV10", "program": "our DFT code", "energy_above_hull_meV_per_atom": 34, "magnetic_order": "none"}, "run_times": {"this_property": ["Our DFT code, r²SCAN+rVV10 single point with Bader charges (9 atoms, 192 k-points): 24 s on 4 vCPUs (Intel Xeon)."]}}